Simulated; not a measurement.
{"material": "amorphous Ge₃₉Si₂₄Te₃₇", "family": "selector and phase-change alloys", "design": {"base": "Te", "second": "Si", "second_percent": 24, "third": "Ge", "third_percent": 39, "fourth": null, "fourth_percent": 0}, "nominal_atomic_percent": {"Ge": 39.0, "Si": 24.0, "Te": 37.0}, "method": "One cell of this glass, which learned potentials quenched from the melt and DFT then relaxed. One cell's values scatter about the glass's. The melts were cooled under a load, which was chosen to bring six trial glasses near their measured densities. So fast a quench leaves more disorder than a real glass has, and the composition may really crystallise or unmix. VASP then calculated the cells in r²SCAN+rVV10 at one k-point, without spin. A cell counts as relaxed if no force is over 0.15 eV/Å. A learned potential proposes how the ions follow a strain or a field, and directions in which it slides are pinned. That can leave one cell's modulus a fifth too high. The moduli are Voigt's averages, an upper bound. Neighbours are counted within 0.4 Å of the sum of their covalent radii but not across four-membered rings, and their means are over the atoms. The mean bond length averages each kind of bond's median. The formation energy is from the elements' crystals and molecules, whose runs had their own cutoff and k-meshes, with no correction. The electrons' responses are plain r²SCAN's. The spectrum is of independent electrons on a finer mesh, with the empty bands raised by HSE06's shift. Tauc's line is fitted where α is 100,000 to 400,000 per cm. The index is at 1550 nm, from that spectrum alone. The index leaves out the defects' absorption, below the Tauc gap or under 0.25 eV in r²SCAN. A nearly gapless cell's index can be a fifth from the others'.", "check_against_measurements": {"summary": "Against measurements on chalcogenide films and glasses, this method's mean error, and its root-mean-square error in a change, were: density 3% low and 4% (32 cases, and 1 with no value); Young's modulus 14% low and 20% (32 cases); index 7% high and 11% (18 cases); dielectric constant κ 4% high and 24% (8 cases, and 2 with no value); Tauc gap 22% low and 29% (27 cases). Over amorphous materials of all sorts, they were 1% high and 2% for 50 bond lengths, and 1% high and 13% for 53 coordination numbers. Between like materials the Tauc gap did no better than predicting no change. There were too few cases to judge dielectric constant κ. No formation energy or thermal conductivity was compared.", "properties": {"density": {"bar": "met", "least_change_taken_as_resolved": "10%"}, "Young's modulus": {"bar": "missed, with an error in a change of 20%, against a bar of 13% and 44% for predicting no change", "least_change_taken_as_resolved": "22%"}, "refractive index": {"bar": "missed, with an error in a change of 11%, against a bar of 3.5% and 22% for predicting no change", "least_change_taken_as_resolved": "13%"}, "mean bond length": {"bar": "missed, with an error in a change of 2.7% among films, against a bar of 2% and 22% for predicting no change", "least_change_taken_as_resolved": "4%"}, "mean coordination number": {"bar": "missed, with an error in a change of 13% (15% among films), against a bar of 10% and 69% for predicting no change", "least_change_taken_as_resolved": "17%"}}, "failed": {"Tauc gap, between like materials": "an error in a change of 29%, against a bar of 9% and 24% for predicting no change"}}, "doubts": ["Its gap in r²SCAN is under 0.25 eV on the spectrum's finer mesh, and defect levels often inflate such a cell's ε∞, which here is 16.0."], "atoms_in_the_cell": {"Ge": 39, "Si": 24, "Te": 37}, "density_g_per_cm3": 4.951, "youngs_modulus_gpa": 42.644, "mean_coordination": 3.28, "mean_bond_length_angstrom": 2.56, "formation_energy_ev_per_atom": 0.108, "static_dielectric_constant": 21.743, "refractive_index": 4.464, "tauc_gap_ev": 0.633, "bulk_modulus_gpa": 28.506, "shear_modulus_gpa": 17.048, "electronic_dielectric_constant": 15.953, "hse06_gap_between_levels_at_gamma_ev": 0.565, "failures": [], "structure_from_the_learned_potential": {"cubic_cell_side_angstrom": 14.103, "positions_angstrom": {"Ge": [[9.612, 11.287, 0.118], [2.26, 7.432, 6.638], [9.633, 11.862, 2.569], [8.044, 8.238, 3.185], [12.649, 1.014, 10.182], [0.331, 2.232, 1.897], [0.211, 12.922, 6.232], [2.948, 4.7, 1.726], [5.085, 12.362, 10.563], [11.027, 1.265, 0.103], [2.586, 3.863, 11.712], [1.606, 10.924, 5.645], [11.912, 13.333, 7.471], [4.905, 0.551, 7.281], [11.512, 12.944, 10.99], [13.3, 4.885, 7.252], [10.734, 2.285, 4.337], [2.99, 10.021, 12.742], [4.333, 13.974, 4.952], [5.132, 10.126, 4.685], [1.811, 0.153, 4.837], [0.78, 1.924, 9.115], [12.019, 2.067, 2.232], [8.097, 13.05, 4.093], [10.29, 4.739, 4.578], [10.137, 12.598, 5.746], [0.827, 12.658, 10.954], [5.36, 6.293, 5.092], [11.545, 4.928, 8.965], [8.522, 1.379, 3.538], [2.993, 6.649, 4.393], [12.19, 2.478, 12.238], [6.055, 5.196, 11.311], [9.175, 12.556, 9.883], [7.016, 11.015, 13.795], [0.933, 4.377, 3.174], [10.442, 6.061, 11.793], [3.478, 2.658, 8.121], [2.788, 12.087, 0.153]], "Si": [[7.077, 3.293, 6.375], [5.86, 4.57, 13.716], [8.722, 5.934, 3.124], [5.153, 5.695, 1.579], [7.922, 9.151, 7.01], [6.735, 2.903, 4.103], [13.804, 2.573, 6.971], [6.836, 8.922, 1.108], [6.673, 8.381, 5.168], [4.852, 12.35, 8.096], [3.593, 8.789, 3.368], [9.572, 5.286, 1.081], [10.277, 6.966, 9.586], [6.566, 5.091, 3.365], [11.791, 1.467, 6.469], [4.699, 7.999, 1.392], [11.85, 10.4, 10.996], [3.196, 7.797, 13.662], [5.725, 12.302, 3.791], [10.926, 9.168, 0.344], [8.1, 3.83, 14.056], [3.865, 10.701, 6.663], [9.842, 7.141, 13.824], [9.877, 9.675, 3.521]], "Te": [[9.029, 3.791, 11.677], [1.383, 5.717, 8.414], [3.627, 6.5, 11.486], [5.378, 9.941, 11.542], [7.421, 7.414, 13.184], [11.96, 4.558, 1.24], [10.713, 2.297, 8.713], [4.809, 2.778, 10.498], [1.293, 13.969, 2.329], [4.613, 1.889, 3.311], [0.188, 9.002, 6.53], [1.282, 6.516, 0.573], [12.999, 9.333, 13.014], [11.798, 12.862, 3.689], [7.29, 11.572, 7.61], [1.459, 10.1, 10.608], [5.24, 4.748, 7.357], [3.228, 13.618, 11.987], [9.334, 10.279, 11.308], [1.692, 2.768, 5.347], [7.861, 7.606, 9.043], [7.486, 1.097, 7.454], [4.087, 8.649, 8.109], [12.859, 5.076, 11.345], [11.792, 12.832, 13.737], [5.358, 12.646, 1.195], [8.925, 4.945, 6.774], [3.821, 2.917, 13.956], [12.146, 8.589, 9.165], [8.376, 1.36, 0.786], [0.375, 1.759, 13.372], [7.209, 13.711, 11.32], [11.982, 8.682, 2.597], [10.296, 9.827, 6.068], [12.375, 6.229, 5.205], [1.655, 13.522, 8.452], [1.738, 10.472, 3.001]]}}, "structure_relaxed_by_dft": {"cubic_cell_side_angstrom": 14.027, "positions_angstrom": {"Ge": [[9.529, 11.144, 0.081], [2.23, 7.367, 6.534], [9.547, 11.79, 2.5], [8.009, 8.164, 3.15], [12.663, 1.232, 10.355], [0.228, 2.062, 1.813], [0.097, 12.821, 6.162], [2.887, 4.69, 1.831], [5.15, 12.369, 10.431], [10.724, 1.165, 14.007], [2.518, 3.821, 11.683], [1.578, 10.878, 5.531], [11.787, 13.229, 7.49], [4.798, 0.603, 7.263], [11.702, 12.936, 11.048], [13.301, 4.819, 7.121], [10.693, 2.212, 4.312], [3.067, 9.955, 12.601], [4.28, 13.911, 4.963], [5.083, 10.058, 4.625], [1.762, 0.085, 4.797], [0.803, 1.829, 9.071], [11.824, 1.875, 2.12], [8.049, 12.947, 4.085], [10.306, 4.677, 4.542], [10.083, 12.56, 5.709], [0.781, 12.559, 10.928], [5.306, 6.265, 5.091], [11.621, 4.982, 8.878], [8.425, 1.354, 3.68], [2.952, 6.518, 4.319], [12.082, 2.741, 12.345], [6.051, 5.135, 11.249], [9.369, 12.683, 9.944], [6.963, 11.008, 13.728], [0.768, 4.19, 3.105], [10.386, 5.963, 11.709], [3.399, 2.765, 8.102], [2.754, 11.973, 0.09]], "Si": [[7.005, 3.331, 6.443], [5.801, 4.501, 13.659], [8.701, 5.856, 3.116], [5.154, 5.627, 1.607], [7.841, 9.144, 6.962], [6.636, 2.877, 4.201], [13.762, 2.496, 6.924], [6.812, 8.926, 1.112], [6.628, 8.327, 5.125], [4.842, 12.306, 7.982], [3.56, 8.679, 3.335], [9.504, 5.216, 1.051], [10.207, 6.941, 9.529], [6.542, 5.036, 3.408], [11.706, 1.466, 6.489], [4.719, 7.932, 1.39], [11.86, 10.32, 10.951], [3.222, 7.739, 13.577], [5.645, 12.238, 3.786], [10.877, 9.052, 0.311], [8.023, 3.725, 14.014], [3.803, 10.639, 6.583], [9.751, 7.062, 13.715], [9.815, 9.643, 3.513]], "Te": [[8.953, 3.695, 11.614], [1.383, 5.688, 8.372], [3.635, 6.472, 11.401], [5.344, 9.889, 11.217], [7.366, 7.465, 13.049], [11.892, 4.493, 1.257], [10.655, 2.408, 8.733], [4.775, 2.737, 10.45], [1.402, 13.821, 2.254], [4.53, 1.908, 3.318], [0.163, 8.952, 6.435], [1.291, 6.513, 0.588], [12.997, 9.212, 12.957], [11.748, 12.78, 3.609], [7.302, 11.574, 7.585], [1.374, 9.967, 10.576], [5.233, 4.9, 7.42], [3.25, 13.528, 11.89], [9.321, 10.293, 11.184], [1.681, 2.732, 5.259], [7.805, 7.602, 9.021], [7.44, 1.115, 7.504], [3.998, 8.61, 8.061], [12.905, 5.252, 11.2], [11.764, 12.693, 13.77], [5.299, 12.607, 1.238], [8.862, 4.994, 6.708], [3.78, 2.856, 13.904], [12.103, 8.564, 9.065], [8.152, 1.28, 0.947], [0.388, 1.686, 13.219], [7.286, 13.749, 11.322], [11.949, 8.674, 2.59], [10.237, 9.784, 6.041], [12.393, 6.204, 5.09], [1.578, 13.337, 8.373], [1.699, 10.348, 2.907]]}}, "run_times": ["melt and quench on a learned NEP in LAMMPS, and an anneal on PET-MAD-S 1.6, 6 runs (100 atoms): 1,316 to 1,914 s each on 4 vCPUs (AMD EPYC).", "r²SCAN+rVV10 relaxation in VASP, 6 runs (100 atoms): 598 to 1,452 s each on 16 vCPUs (AMD EPYC, Intel Xeon).", "r²SCAN response to a field in VASP, 3 runs (100 atoms): 1,281 to 2,701 s each on 16 vCPUs (AMD EPYC, Intel Xeon).", "r²SCAN+rVV10 force constants in VASP, 3 runs (100 atoms): 532 to 848 s each on 16 vCPUs (AMD EPYC).", "r²SCAN+rVV10 elastic constants in VASP, 6 runs (100 atoms): 660 to 1,370 s each on 16 vCPUs (AMD EPYC, Intel Xeon).", "HSE06 levels in VASP, 4 runs (100 atoms): 137 to 169 s each on 16 vCPUs (AMD EPYC).", "r²SCAN optical spectrum in VASP, 4 runs (100 atoms): 480 to 851 s each on 16 vCPUs (AMD EPYC).", "r²SCAN response to a field in VASP, with no result: 87 s on 16 vCPUs (AMD EPYC)."]}